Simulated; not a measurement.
{"property": "capture of carriers at a defect's level", "host": "α-Al₂O₃", "formula": "Al2O3", "space_group": "R-3c", "defect": "Hf on a site of Al", "symbol": "Hf_Al", "level": "(0/-1)", "series": ["Capture at the levels of Hf_Al in α-Al₂O₃", "Capture at the (0/-1) level of Hf_Al in α-Al₂O₃, alone and with a neighbouring defect", "Capture at the (0/-1) level of defects on a site of Al in α-Al₂O₃", "Capture at the (0/-1) level of Hf on a cation's site, in several hosts"], "method": "Every value is calculated by DFT, and not measured, in our plane-wave PAW DFT code. Each is under its method's name: the screened hybrid HSE06; DD-r²SCAN, which is r²SCAN with a share of 1/ε∞ = 0.322 of unscreened exact exchange; the middle-range hybrid HISS; or plain r²SCAN, whose gap is too narrow. The cell has 190 sites, on r²SCAN's lattice, with one mean-value k-point and smooth cutoffs centred on 510 eV (HSE06 and HISS) and 540 eV (DD-r²SCAN and r²SCAN). Each charge's start came from a search of many sites, shapes and spins in r²SCAN and HSE06, on an earlier build. HSE06 relaxed those starts. To find two states that a downhill path joins, one charge's structure is then given the other charge and relaxed. Each method relaxed both states at those spins, and followed each along the line through the minima, with closed shells kept unpolarised. Lower electronic states were searched for at both minima's structures, and not at the other points. The points take a looser SCF tolerance than the default, which moved a test's energy by under 0.2 meV. Where the carrier leaves its orbital on the defect, the difference of the two curves is extended as a straight line. Levels have Kumagai and Oba's correction (Phys. Rev. B 89, 195205), and count from that method's own band edges. The ions beyond the cell are added, as a second vibration that a point charge displaces, to the relaxation energies, Huang–Rhys factors, light, barriers and cross-sections. Cross-sections follow Alkauskas, Yan and Van de Walle (Phys. Rev. B 90, 075202), on each method's anharmonic curves. All take HSE06's electron–phonon coupling with the bands within 26 meV of the edge, uncorrected for the cell's charge, and a point charge's Sommerfeld factor at HSE06's harmonic mean mass. That analysis is by our own code. There is no spin–orbit coupling, dispersion term, vibrational entropy or narrowing of the gap by vibrations.", "lab_check": {"result": "This kind missed most of the marks that were set before it was compared with measurements. Only its levels passed. The figures are HSE06's, mostly for Si, Ge and GaN, and no gate oxide or silicon nitride was checked.", "levels": "Passed in HSE06 and DD-r²SCAN, and missed in the other two. 55 of 57 were found, and missed by 0.13 eV on average (10% of the gap), and by up to 0.67. DD-r²SCAN's missed by 0.13, HISS's by 0.18 and r²SCAN's by 0.28. Differences within a host missed by 0.14 eV, which is 90% of their mean size, though those over 0.2 eV had the right sign in 93% of pairs. The only three in oxides (Ga₂O₃ and ZnO) were all about 0.4 eV too shallow (34 to 71% of their depth). HSE06's gaps of GaN and AlN are 8% too narrow, and the other hybrids' 5 to 16% too wide. Oxides' gaps may be further off.", "relaxation_energies": "Missed. 20 were too large by 0.17 eV on average (53% of the measured mean), as an offset and not a factor, and the other hybrids' were larger still. In GaN about 0.07 eV of that comes from how the measured ones are defined. Changes within a host were good to 28%, and those over 0.1 eV had the right sign in 96% of pairs. Ten phonon energies were 37% too low, largely as they leave out the ions beyond the cell.", "light": "Missed. All 16 energies were too low, by 0.45 eV on average (17%; DD-r²SCAN's missed by 12% and HISS's by 11%) and by up to 1.3 in ZnO, though changes over 0.2 eV within a host all had the right sign. Ten widths in GaN were within 11% on average, but their order was unreliable.", "cross_sections": "Missed badly. 30 of 44 got a value. The 16 that release under three times their relaxation energy were off by a median factor of 10, and by up to 10⁵. The other 14 were off by a median factor of about 6,000, and by up to 10¹⁰ or more, nearly all too low, as were all 7 at attractive centres.", "barriers": "Missed. The cross-sections' own had a value for only 11, which missed by 0.02 eV on average, or as much as their size. Of the 16 classical barriers on the curves, 8 were under 0.1 eV, and the rest were 0.12 to 2.3 eV. So a high barrier or a small cross-section here doesn't show that the real capture is slow."}, "known_error": "A random sample, of 69 levels of 25 defects, was repeated in HSE06 in a cell about twice as large, at one k-point. In gaps over 2 eV the levels moved by 0.3% of the gap on average, the relaxation energies by 1.5% of their mean and the barriers by 5% of theirs. In narrower gaps those were 1.3%, 7% and 27%, the last mostly in a few cases. Cross-sections typically moved under twofold, but at worst by over 10⁵ (in Ge). By the later, fuller set of those repeats, about one in nine distances between the minima, and one in seven Huang–Rhys factors, moved by 10% or more. Searching 26 crossings in all coordinates changed their barriers by about 20% of their mean, and lowered 5 by over 0.1 eV. In a small cell, VASP's HSE06 repeated 172 sums of the two relaxation energies to 0.3% of their mean in the wider gaps, and to 0.5% in the narrower. In one more it ended in another electronic state, and was 55% higher. A barrier that rests on an extended curve is rough. Searching 61 defects again, with three times the random moves, found a lower state at 7 of their 183 stable charges (4%).", "definitions": "Q is the mass-weighted distance along the straight line from the higher charge's minimum (x = 0) to the lower's (x = 1). A charge's relaxation energy is its energy at the other's structure above its own minimum. Its phonon energy is from the cell's curvature along Q about that minimum, and its Huang–Rhys factor counts the phonons in its relaxation. A barrier on the curves is the least classical energy at which the two states meet, with the carrier at its band's edge. Tunnelling or a crossing off the line can make a real activation energy far lower, and a repulsive centre's field adds to it. Marcus's is (released − λ)²/4λ, for the mean relaxation energy λ, where the two are within twofold. A capture is inverted if it releases more than the final charge's relaxation energy. Light's energies are vertical ones, between the level and that band's edge. They're given where they lie in the gap and both charges keep the carrier on the defect, and don't show that it glows. A width is at half height, for a Gaussian. It takes one vibration along the line for all those in the cell, and so is narrower than they would give wherever soft and stiff ones both take part. A cross-section is for direct capture by many phonons alone, into one final structure, and is the coefficient over √(3kT/m), with the density-of-states mass. It leaves out capture through excited or hydrogen-like states, other vibrations, Auger capture and light, so a real one can be far larger. The carrier is taken to be in its band, though many oxides trap holes by themselves. A host's atom between the sites, with an empty site beside it, has sometimes just swung aside by about 1 Å, with its bonds whole. A small v is a vacancy.", "notes_with_values_in_HSE06_unless_they_name_another_method": ["Some of these results are doubtful; see the notes after them."], "band_gap_eV": {"HSE06": 8.11, "DD-r²SCAN": 10.15, "HISS": 9.45, "r²SCAN": 7.15}, "level_above_valence_band_eV": {"HSE06": 7.41, "DD-r²SCAN": 8.71, "HISS": 8.25, "r²SCAN": 6.69}, "distance_between_the_minima_u½Å": {"HSE06": 5.15, "DD-r²SCAN": 5.32, "HISS": 5.36, "r²SCAN": 5.01}, "longest_move_of_an_atom_Å": {"HSE06": 0.89, "DD-r²SCAN": 0.92, "HISS": 0.92, "r²SCAN": 0.87}, "part_of_each_relaxation_energy_from_ions_beyond_the_cell_eV": 0.39, "states": [{"charge": 0, "net_spin_μB": 1, "structure_in_HSE06": "One Hf lies on a 6-fold site of Al, with 6 O at 2.02 to 2.18 Å.", "relaxation_energy_eV": {"HSE06": 2.46, "DD-r²SCAN": 2.56, "HISS": 2.59, "r²SCAN": 2.4}, "phonon_energy_meV": {"HSE06": 43, "DD-r²SCAN": 45, "HISS": 45, "r²SCAN": 43}, "Huang_Rhys_factor": {"HSE06": 51.0, "DD-r²SCAN": 52.0, "HISS": 53.0, "r²SCAN": 50.0}}, {"charge": -1, "net_spin_μB": 0, "structure_in_HSE06": "One Hf lies on a 6-fold site of Al, with 6 O at 2.03 to 2.22 Å. Of the host's other atoms, these have drawn apart: O–Al from 1.97 to 2.80 Å, Al–O from 1.97 to 2.80 Å and Al–O from 1.97 to 2.80 Å.", "relaxation_energy_eV": {"HSE06": 1.84, "DD-r²SCAN": 2.19, "HISS": 2.13, "r²SCAN": 1.6}, "phonon_energy_meV": {"HSE06": 47, "DD-r²SCAN": 49, "HISS": 49, "r²SCAN": 46}, "Huang_Rhys_factor": {"HSE06": 34.0, "DD-r²SCAN": 40.0, "HISS": 39.0, "r²SCAN": 30.0}}], "electron_capture": {"reaction": "Hf_Al(0) + e⁻ → Hf_Al(-1)", "centre": "neutral", "energy_released_eV": {"HSE06": 0.7, "DD-r²SCAN": 1.44, "HISS": 1.19, "r²SCAN": 0.46}, "Marcus's_barrier_eV": {"HSE06": 0.24, "DD-r²SCAN": 0.09, "HISS": 0.14, "r²SCAN": 0.3}, "absorbed_light_that_frees_the_carrier_eV": {"HSE06": 3.16, "DD-r²SCAN": 4.01, "HISS": 3.79, "r²SCAN": 2.85}, "direct_multiphonon_cross_section_at_300_K_cm²": {"HSE06": 8.6e-22, "DD-r²SCAN": 1.2e-16, "HISS": 2.9e-19, "r²SCAN": 1.5e-22}, "its_range_among_the_hybrids_in_decades": 5.1, "in_HSE06": {"coupling_eV_per_u½Å": 0.091, "coupling_taken_at": "Hf_Al(-1)", "Sommerfeld_factor_at_300_K": 1.0, "coefficient_at_300_K_cm³_per_s": 1.6e-14, "cross_section_cm²": {"150 K": "under 1e-24", "450 K": 2.5e-19}, "its_activation_energy_near_300_K_eV": 0.43}}, "hole_capture": {"reaction": "Hf_Al(-1) + h⁺ → Hf_Al(0)", "centre": "attractive", "energy_released_eV": {"HSE06": 7.41, "DD-r²SCAN": 8.71, "HISS": 8.25, "r²SCAN": 6.69}, "barrier_on_the_curves_eV": {"HSE06": "over 2.5", "DD-r²SCAN": "over 2.5", "HISS": "over 2.5", "r²SCAN": "over 2.5"}, "Marcus's_barrier_eV": {"HSE06": "over 2.5", "DD-r²SCAN": "over 2.5", "HISS": "over 2.5", "r²SCAN": "over 2.5"}, "emitted_light_eV": {"HSE06": 4.96, "DD-r²SCAN": 6.14, "HISS": 5.66, "r²SCAN": 4.3}, "its_width_at_0_K_eV": {"HSE06": 0.66, "DD-r²SCAN": 0.66, "HISS": 0.66, "r²SCAN": 0.65}, "doubts_on_the_cross_section": "In HSE06 the capture releases over three times its relaxation energy, where one vibration gives far too little, and other routes usually take over. An attractive centre often captures much faster through its hydrogen-like states.", "direct_multiphonon_cross_section_at_300_K_cm²": {"HSE06": "under 1e-24", "DD-r²SCAN": "under 1e-24", "HISS": "under 1e-24", "r²SCAN": "under 1e-24"}, "in_HSE06": {"coupling_eV_per_u½Å": 0.036, "coupling_taken_at": "Hf_Al(-1)", "Sommerfeld_factor_at_300_K": 15.0}}, "agreement_between_methods": {"the_level_lies": {"in the gap's upper half": "HSE06, DD-r²SCAN, HISS and r²SCAN"}, "the_lower_barrier_on_the_curves_is": {"the electron's": "HSE06, DD-r²SCAN, HISS and r²SCAN"}, "the_electron's_capture_is": {"not inverted": "HSE06, DD-r²SCAN, HISS and r²SCAN"}, "the_hole's_capture_is": {"inverted": "HSE06, DD-r²SCAN, HISS and r²SCAN"}, "range_of_λ_among_the_hybrids_as_percent_of_its_mean": 10}, "atoms_in_HSE06": {"orbital_that_takes_the_carrier": "By Löwdin's projections at x = 0.5 and one k-point, which can make like atoms differ, it has 53% on Hf1 (mostly d) and 15% on Al1 (mostly p), and 3% on the half of the atoms that is furthest from the defect.", "bonds_and_near_distances_that_change_most_Å_from_0_to_-1": ["Al1–O12 1.996 → 2.797", "O11–Al1 1.996 → 2.797", "Al1–O13 1.996 → 2.797", "Al3–O8 1.990 → 2.085", "O9–Al2 1.990 → 2.085", "O10–Al4 1.990 → 2.084"], "columns": "atom | place at x = 0, in Å from the defect's middle | move to x = 1, in Å | moments at x = 0 and 1, in μB | Bader charges likewise", "nearest_atoms": ["Hf1 | 0.00 0.00 0.00 | 0.00 0.00 0.09 | 0.62 0.00 | 2.19 1.62", "O1 | -1.05 -1.58 0.70 | -0.01 -0.05 -0.05 | 0.03 0.00 | -1.64 -1.64", "O2 | -0.85 1.70 0.70 | -0.04 0.04 -0.05 | 0.03 0.00 | -1.64 -1.64", "O3 | 1.90 -0.12 0.70 | 0.05 0.01 -0.05 | 0.03 0.00 | -1.64 -1.64", "O4 | 0.74 1.36 -1.53 | 0.00 -0.02 0.02 | 0.02 0.00 | -1.67 -1.67", "O5 | -1.55 -0.04 -1.53 | 0.02 0.01 0.02 | 0.02 0.00 | -1.67 -1.67", "O6 | 0.81 -1.32 -1.53 | -0.02 0.01 0.02 | 0.02 0.00 | -1.67 -1.67", "O7 | 0.93 1.40 2.84 | 0.05 0.12 0.04 | 0.02 0.00 | -1.74 -1.76", "Al1 | 0.00 0.00 3.64 | 0.00 0.00 -0.89 | 0.03 0.00 | 2.58 2.35", "O8 | -3.85 1.39 2.85 | -0.03 0.02 -0.01 | 0.00 0.00 | -1.73 -1.72", "O9 | 0.73 -4.03 2.85 | 0.00 -0.03 -0.01 | 0.00 0.00 | -1.73 -1.72", "O10 | 3.13 2.65 2.85 | 0.03 0.01 -0.01 | 0.00 0.00 | -1.73 -1.72", "Al2 | -0.01 -2.75 4.19 | 0.00 0.06 0.05 | 0.00 0.00 | 2.59 2.59", "Al3 | -2.38 1.38 4.19 | 0.05 -0.03 0.05 | 0.00 0.00 | 2.59 2.59", "Al4 | 2.38 1.37 4.19 | -0.05 -0.03 0.05 | 0.00 0.00 | 2.59 2.59", "O11 | -0.72 1.26 5.01 | -0.04 0.06 0.09 | 0.00 0.00 | -1.72 -1.71", "O12 | -0.73 -1.26 5.01 | -0.04 -0.06 0.09 | 0.00 0.00 | -1.72 -1.71", "O13 | 1.46 -0.01 5.01 | 0.07 0.00 0.09 | 0.00 0.00 | -1.73 -1.71", "Al5 | 0.00 0.00 6.32 | 0.00 0.00 -0.15 | 0.00 0.00 | 2.59 2.59"]}, "curves_in_HSE06": {"columns": "x | Q in u½Å | the cell's energy in eV above its own minimum, of Hf_Al(0) | of Hf_Al(-1). Brackets mark a point that the curve leaves out, as one charge's electrons are changing their state there or before it, and a dash one that wasn't obtained.", "points": ["-0.52 | -2.70 | 2.669 | (4.320)", "-0.40 | -2.06 | 1.402 | (3.022)", "-0.28 | -1.45 | 0.632 | (2.215)", "-0.18 | -0.91 | 0.223 | (1.782)", "0.00 | 0.00 | 0.000 | (1.447)", "0.12 | 0.64 | 0.077 | (1.356)", "0.25 | 1.29 | 0.256 | 1.263", "0.38 | 1.93 | 0.478 | 1.113", "0.50 | 2.58 | 0.709 | 0.889", "0.62 | 3.22 | 0.949 | 0.611", "0.75 | 3.86 | 1.222 | 0.325", "0.88 | 4.51 | 1.575 | 0.096", "1.00 | 5.15 | 2.063 | 0.000", "1.16 | 5.96 | 2.973 | 0.207", "1.26 | 6.50 | 3.819 | 0.632", "1.38 | 7.08 | 5.016 | 1.432", "1.49 | 7.65 | 6.529 | 2.635"]}, "host_crystal": {"primitive_cell_Å": ["-4.7596 0.0000 0.0000", "2.3798 -4.1219 0.0000", "-2.3798 1.3740 4.3321"], "supercell_matrix": [[-2, -3, -1], [0, 2, -1], [3, 0, -1]], "nearest_image_Å": 12.7, "means_over_directions_in_r²SCAN": {"optical_permittivity": 3.1, "static_permittivity": 10.1, "mean_longitudinal_optical_phonon_meV": 108}, "masses_of_one_band_and_valley_in_HSE06": {"electron": {"density_of_states": 0.38, "harmonic_mean": 0.38}, "hole": {"density_of_states": 2.1, "harmonic_mean": 0.9}}}, "notes_on_the_results": {"notes_with_values_in_HSE06_unless_they_name_another_method": ["At the other charge's structure Hf_Al(-1) has a lower electronic state than the one whose values are given: by 0.45 eV in HSE06 (net spin 2 μB), 0.82 eV in DD-r²SCAN (net spin 2 μB), 0.68 eV in HISS (net spin 2 μB) and 0.37 eV in r²SCAN (net spin 1.8 μB).", "In HSE06 the relaxation energy of Hf_Al(-1) is from a calculated point that the curves leave out, where the carrier has partly spread. The extended curve passes above it, at 2.05 eV, since the spreading lowers that point and the extension can overshoot.", "In HSE06, DD-r²SCAN, HISS and r²SCAN an atom moves by over 0.6 Å, so one straight vibration describes the change only roughly.", "In r²SCAN the relaxation energy of Hf_Al(-1) is from a calculated point that the curves leave out, where the carrier has partly spread. The extended curve passes above it, at 1.77 eV, since the spreading lowers that point and the extension can overshoot."]}, "run_times": ["HSE06 relaxation and search for lower electronic states in our DFT code, 3 runs (190 atoms): 19 to 44 s each on one H100.", "HSE06 in our DFT code: both charges' relaxations, the points of both curves, and the searches for lower electronic states (190 atoms): 384 s on one H100.", "HSE06 relaxation of the perfect supercell, and band edges in the primitive cell, in our DFT code (190 atoms): 22 s on one H200.", "HSE06 electron–phonon couplings with the band edges in our DFT code (190 atoms): 52 s on one H100.", "DD-r²SCAN in our DFT code: both charges' relaxations, the points of both curves, and the searches for lower electronic states (190 atoms): 461 s on one H100.", "DD-r²SCAN relaxation of the perfect supercell, and band edges in the primitive cell, in our DFT code (190 atoms): 14 s on one H200.", "HISS in our DFT code: both charges' relaxations, the points of both curves, and the searches for lower electronic states (190 atoms): 353 s on one H100.", "HISS relaxation of the perfect supercell, and band edges in the primitive cell, in our DFT code (190 atoms): 28 s on one H200.", "r²SCAN in our DFT code: both charges' relaxations, the points of both curves, and the searches for lower electronic states (190 atoms): 1,128 s on 32 vCPUs (AMD EPYC).", "r²SCAN relaxation of the perfect supercell, and band edges in the primitive cell, in our DFT code (190 atoms): 12 s on 32 vCPUs (AMD EPYC)."]}